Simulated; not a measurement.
{"material": "perovskite SrTiO₃ with 2 Nb for Ti and 1 Sr vacancy in 4 formula units, in the lowest arrangement found, stress-free", "wanted": "its permittivity, soft modes and gap, as a capacitor's dielectric", "series": ["perovskite SrTiO₃ with n times 2 Nb for Ti and 1 Sr vacancy, in the lowest arrangement found, stress-free: the share changes", "perovskite SrTiO₃ with 2 M for Ti and 1 Sr vacancy in 4 formula units, in the lowest arrangement found, stress-free: M changes"], "method": "Plane-wave PAW DFT in VASP 6.6.1 (a patched build, r10), at 0 K and without spin, in a neutral periodic cell, Sr₃Ti₂Nb₂O₁₂. It has a cutoff of 600 eV, mostly the GW potentials, a correction for Pulay stress, and 16 k-points, moved a quarter of a step off Γ. The learned potential PET-MAD relaxed all 3 distinct arrangements of the added and missing atoms. It then searched for distortions from 40 shaken starts, and PBEsol relaxed its lowest 3 minima and went on from the lowest. Each functional relaxed the atoms and the lattice itself, and went on downhill wherever a vibration at Γ was unstable, alone or with a strain, whose stiffness was taken from the learned potential. So only distortions with this cell's period were tried. PBEsol then relaxed the cell again from forms in which some or all of its oppositely polarised chains of octahedra were made parallel. None ended in another form of this phase that was clearly lower. Force constants are by central differences: along all 54 directions in PBEsol, and along the soft and polar ones (14 in r²SCAN+rVV10 and 14 in the LDA) in the others, with PBEsol's between the rest. Optical permittivities and Born charges are by perturbation theory, which VASP doesn't have for meta-GGAs. So each permittivity that is labelled r²SCAN+rVV10 has that functional's structure and forces, but PBEsol's optical part and Born charges on that structure. For fields of 1 MV/cm, the atoms are relaxed at fixed strain under the field's forces on their zero-field Born charges, with the symmetry that the field leaves. Gaps are on a finer mesh through Γ. A hybrid's is for the r²SCAN+rVV10 structure, as PBEsol's gap there plus the hybrid's change from it on a coarse mesh. The dielectric-dependent hybrid is PBE0 with its share of exact exchange set to 1 over PBEsol's mean optical permittivity there.", "definitions": "Permittivities are relative and at fixed strain, for one domain with classical ions at 0 K, and have no part from moving walls, hopping defects or carriers. a, b and c are the conventional axes of the ideal perovskite structure, as this cell deforms them. Where it shears them, values along a, b and c are along the three perpendicular directions that lie nearest to them. A mean is a third of the trace. A numerical range is for every force constant being 0.1 eV/Å² stiffer or softer, and a permittivity is given as over a value where a direction that carries a dipole is too flat to resolve. The permittivity between two fields is the change in electric displacement over the change in field, each applied to the relaxed cell. An axis's soft mode is the lowest transverse vibration that gives at least a tenth of the ions' permittivity along it, or else the one that gives most. Where several give about a tenth, a slight change in the forces can change which that is. A negative frequency is an imaginary one. A polar distortion is one that allows a polarisation which the ions on their ideal sites wouldn't, and may be only a dopant's off-centring. Shifts are from the nearest ideal sites, less the anions' mean shift. Their polarisation has no part from the electrons, and includes that of the atoms that move around a dopant or vacancy, which isn't ferroelectricity. Space groups hold within 0.012 Å, and coordinations are Hoppe's effective ones. A cell's framework is the bonds of the cations on Ti's sites, up to 1.3 times each one's mean length. The cell counts as its phase while it keeps most of the ideal framework's bonds, gains few others, and keeps roughly its shape, so it may be tilted, distorted, or rebuilt around a dopant.", "known_errors": ["Against measurements, where the first method is judged by marks that were set beforehand. In these checks alone, a cell with any polar distortion counts as having a 1/ε of 0, since none of the measured crystals is ferroelectric.", "1/ε of titanates and KTaO₃ at room temperature, in r²SCAN+rVV10, PBEsol and the LDA: 5 values are off by a mean 46%, 61% and 32%, or with signs −43%, −61% and −12% (mark 20%). That misses. Scored again afterwards, with each polar cell's own permittivity: 5 values are off by a mean 36%, 42% and 32%, or with signs −33%, −41% and −12%.", "1/ε of rutile, titanates and BaZrO₃ under 50 K, in r²SCAN+rVV10, PBEsol and the LDA: 6 values are off by a mean 32%, 49% and 31%, or with signs −27%, −49% and −2.7% (mark 20%). That misses.", "1/ε between undoped oxides or their axes, in r²SCAN+rVV10, PBEsol and the LDA: 20 changes are off by 23%, 24% and 26% of their mean size (mark 50%); the sign is right in 20, 20 and 20 of 20 (mark 80%). That passes. Scored again afterwards, with each polar cell's own permittivity: 20 changes are off by 24%, 26% and 26% of their mean size; the sign is right in 20, 19 and 20 of 20.", "1/ε with doping or alloying, in rutile, perovskites and MgO, where Al in rutile has only a sign, in r²SCAN+rVV10, PBEsol and the LDA: 7 changes are off by 132%, 122% and 136% of their mean size (mark 50%); the sign is right in 8, 5 and 7 of 10 (mark 80%). That misses. Scored again afterwards, with each polar cell's own permittivity: 7 changes are off by 62%, 72% and 63% of their mean size; the sign is right in 8, 6 and 7 of 10.", "Whether a crystal, alloy or strained film is ferroelectric when cold, in r²SCAN+rVV10, PBEsol and the LDA: it's right in 17, 15 and 17 of 19 (mark 80%). That passes.", "SrTiO₃'s permittivity between ±1 MV/cm at room temperature, from a fit that is probably extrapolated, and which of two directions in rutile a field lowers more, in r²SCAN+rVV10, PBEsol and the LDA: 1 value is off by 39%, 54% and 17%, or with signs 39%, 54% and 17% (mark 30%); the sign is right in 1, 1 and 1 of 1 (mark 100%). That misses.", "Undoped oxides' soft modes at room temperature, in r²SCAN+rVV10, PBEsol and the LDA: 11 values are off by a mean 17%, 27% and 15%, or with signs −14%, −27% and −9% (mark 15%). That misses.", "Undoped oxides' lattice constants at room temperature, in r²SCAN+rVV10, PBEsol and the LDA: 12 values are off by a mean 0.2%, 0.3% and 1.2%, or with signs −0.2%, −0.3% and −1.2% (mark 0.5%). That passes.", "Undoped oxides' optical permittivity, which for the first method is PBEsol's on its structure, in r²SCAN+rVV10, PBEsol and the LDA: 7 values are off by a mean 15%, 16% and 15%, or with signs 15%, 16% and 15% (mark 10%). That misses.", "Undoped oxides' gaps, mostly optical ones, in HSE06, the dielectric-dependent hybrid, r²SCAN+rVV10, PBEsol and the LDA: 18 values are off by a mean 8%, 6%, 29%, 42% and 40%, or with signs −2.6%, 3.0%, −29%, −42% and −40% (mark 10%); 11 changes are off by 38%, 20%, 38%, 48% and 43% of their mean size (mark 50%); the sign is right in 10, 11, 10, 9 and 10 of 11 (mark 80%). That passes.", "Undoped SrTiO₃ is slightly ferroelectric here in r²SCAN+rVV10 and PBEsol, but not in the LDA, so a change that undoes this can raise its permittivity. The real crystal isn't polar even when cold, because of its ions' quantum motion, which is left out here.", "A ferroelectric cell's permittivity is that of one frozen domain. So a dopant or strain that makes it more polar can lower it here, and yet raise it at room temperature, by bringing the Curie point nearer. No such permittivity has a check against measurements.", "A finer k-mesh moved a soft mode's force constant by up to 0.1 eV/Å² in rutile, anatase and SrTiO₃, which is about 3% of a permittivity of 100, and 30% of one of 1,000. Equivalent axes can differ by as much. Four cases were repeated whole on finer meshes, which moved their gaps by under 1%.", "In the first 63 repeats in Quantum ESPRESSO, with other potentials, PBEsol's 1/ε differed by a median 3%. Soft crystals differed more: KTaO₃'s permittivity was about 330 here and 2,500 there, and BaO's 109 and 75.", "A doped cell is one arrangement, and not an average over them. So the arrangement, and the cell's shape, can decide the sign of a change, and of a trend with the share.", "The learned potential slightly favours polar forms. Of the first 135 cells that were searched again from another seed, two ended lower, by 1 and 4 meV per formula unit. "], "doubts": ["Some of these results are doubtful; see the notes after them."], "static_permittivity_along_a_b_c": {"r²SCAN+rVV10": [680, 76.4, 111], "PBEsol": [730, 70.6, 149], "LDA": [520, 116, 228]}, "mean_static_permittivity": {"r²SCAN+rVV10": 290, "PBEsol": 316, "LDA": 287}, "optical_permittivity_along_a_b_c": {"PBEsol on the r²SCAN+rVV10 structure": [6.06, 5.8, 5.94], "PBEsol": [6.04, 5.76, 5.97], "LDA": [6.14, 6.01, 6.08]}, "along a (the most polarisable axis in PBEsol)": {"static_permittivity's_numerical_range": {"r²SCAN+rVV10": [500, "no upper bound"], "PBEsol": [550, "no upper bound"], "LDA": [385, "no upper bound"]}, "permittivity_between_fields_of_±1_MV_per_cm": {"r²SCAN+rVV10": 207, "PBEsol": 211, "LDA": 199}, "polarisation_gained_in_each_field_uC_per_cm2": {"r²SCAN+rVV10": [18.26, 18.26], "PBEsol": [18.57, 18.57], "LDA": [17.51, 17.51]}, "energy_stored_in_each_field_J_per_cm3": {"r²SCAN+rVV10": [6.04, 6.04], "PBEsol": [6.05, 6.05], "LDA": [6.16, 6.16]}}, "soft_mode_along_a_b_c_per_cm": {"r²SCAN+rVV10": [32, 62, 132], "PBEsol": [31, 57, 109], "LDA": [39, 60, 47]}, "its_share_of_the_ions'_permittivity": {"r²SCAN+rVV10": [0.28, 0.13, 0.21], "PBEsol": [0.16, 0.13, 0.1], "LDA": [0.47, 0.15, 0.39]}, "the_cell's_lowest_and_highest_optical_vibration_per_cm": {"PBEsol": [31, 869]}, "gap_eV": {"r²SCAN+rVV10": 2.42, "PBEsol": 2.02, "LDA": 2.01, "HSE06": 3.48, "dielectric-dependent hybrid": 3.5}, "dielectric-dependent_hybrid's_share_of_exact_exchange": 0.169, "space_group": {"r²SCAN+rVV10": "C2, with a polar distortion", "PBEsol": "C2, with a polar distortion", "LDA": "C2, with a polar distortion"}, "a_b_c_A": {"r²SCAN+rVV10": [3.902, 3.946, 3.934], "PBEsol": [3.894, 3.949, 3.923], "LDA": [3.863, 3.909, 3.886]}, "angles_deg": {"r²SCAN+rVV10": [90.0, 90.0, 90.0], "PBEsol": [90.0, 90.0, 90.0], "LDA": [90.0, 90.0, 90.0]}, "volume_per_formula_unit_A3": {"r²SCAN+rVV10": 60.58, "PBEsol": 60.33, "LDA": 58.69}, "mean_polar_shift_of_Ti_along_a_b_c_A": {"r²SCAN+rVV10": [0.0, 0.099, 0.0], "PBEsol": [0.0, 0.108, 0.0], "LDA": [0.0, 0.07, 0.0]}, "polarisation_of_the_ions'_shifts_by_formal_charges_uC_per_cm2": {"r²SCAN+rVV10": 13.6, "PBEsol": 15.0, "LDA": 10.1}, "mean_angle_at_the_anions_that_join_octahedra_deg": {"r²SCAN+rVV10": 170.3, "PBEsol": 169.4, "LDA": 168.6}, "what_explains_them_in_r²SCAN+rVV10": {"by_element": {"Sr": {"mean_bond_A": 2.737, "shortest_bond_A": 2.61, "coordination": 11.4, "largest_shift_A": 0.08, "mean_PBEsol_born_charge_along_a_b_c_e": [2.48, 2.55, 2.49]}, "Ti": {"mean_bond_A": 1.946, "shortest_bond_A": 1.869, "coordination": 5.8, "largest_shift_A": 0.11, "mean_PBEsol_born_charge_along_a_b_c_e": [7.5, 7.0, 7.37]}, "Nb": {"mean_bond_A": 1.969, "shortest_bond_A": 1.892, "coordination": 5.7, "largest_shift_A": 0.13, "mean_PBEsol_born_charge_along_a_b_c_e": [8.31, 7.81, 8.04]}, "O": {"largest_shift_A": 0.22, "mean_PBEsol_born_charge_along_a_b_c_e": [-3.26, -3.11, -3.19]}}, "framework's_bonds": {"ideal": 24, "lost": 0, "new": 0}, "valence_edge": {"over_the_mean_potential_at_the_oxygen_cores_eV": 122.25, "elements'_shares": {"O": 0.98}}, "conduction_edge": {"over_the_mean_potential_at_the_oxygen_cores_eV": 124.67, "elements'_shares": {"Ti": 0.58, "Nb": 0.36}}}, "changes": {"from": "perovskite SrTiO₃, stress-free", "1000 over the mean static permittivity": {"r²SCAN+rVV10": 2.0, "PBEsol": 0.1, "LDA": 2.0, "methods_agree_on_the_sign": "too close to tell"}, "the permittivity between fields of ±1 MV/cm along the most polarisable axis": {"r²SCAN+rVV10": -32.0, "PBEsol": -56.0, "LDA": 4.0, "methods_agree_on_the_sign": "too close to tell"}, "the gap, in eV": {"r²SCAN+rVV10": 0.04, "PBEsol": -0.1, "LDA": 0.03, "HSE06": -0.01, "dielectric-dependent hybrid": 0.08, "methods_agree_on_the_sign": "no"}}, "r²SCAN+rVV10_structure": {"cell_A": [[3.902, 3.946, 0.0], [3.902, -3.946, 0.0], [0.0, 0.0, -7.868]], "fractional_positions": {"Sr": "0.0050 0.9950 0.0000; 0.5056 0.4944 0.5000; 0.5059 0.4941 0.0000", "Ti": "0.0088 0.4914 0.7547; 0.5086 0.9912 0.2453", "Nb": "0.0067 0.4936 0.2635; 0.5064 0.9933 0.7365", "O": "0.0178 0.5203 0.5031; 0.9772 0.4818 0.9976; 0.2489 0.2581 0.7591; 0.4797 0.9822 0.4969; 0.2515 0.2566 0.2418; 0.5182 0.0228 0.0024; 0.2505 0.7469 0.7778; 0.2531 0.7495 0.2222; 0.7364 0.2654 0.7384; 0.7434 0.7485 0.7582; 0.7346 0.2636 0.2616; 0.7419 0.7511 0.2409"}}, "notes_on_the_results": {"doubts": ["In r²SCAN+rVV10, PBEsol and the LDA a vibration that carries a dipole is so soft that the static permittivity along a (the most polarisable axis in PBEsol) is uncertain by more than 20%.", "In r²SCAN+rVV10, PBEsol and the LDA the cell is polar, so its permittivity may be a frozen ferroelectric's, and far from that at room temperature."]}, "run_times": ["a search with the learned potential PET-MAD (19 atoms): 122 s on 16 vCPUs (Intel Xeon).", "PBEsol relaxation in VASP, 6 runs (19 atoms): 176 to 788 s each on 16 vCPUs (AMD EPYC).", "PBEsol forces on displaced atoms in VASP, 3 runs (19 atoms): 813 to 1,379 s each on 16 vCPUs (AMD EPYC, Intel Xeon).", "r²SCAN+rVV10 relaxation in VASP (19 atoms): 987 s on 16 vCPUs (Intel Xeon).", "PBEsol permittivity and Born charges by perturbation theory in VASP, 2 runs (19 atoms): 555 to 714 s each on 16 vCPUs (AMD EPYC).", "r²SCAN+rVV10 forces on displaced atoms in VASP, 4 runs (19 atoms): 564 to 1,168 s each on 16 vCPUs (AMD EPYC).", "r²SCAN+rVV10 relaxation under constant forces in VASP, 2 runs (19 atoms): 993 to 1,330 s each on 16 vCPUs (AMD EPYC, Intel Xeon).", "PBEsol relaxation under constant forces in VASP (19 atoms): 432 s on 16 vCPUs (Intel Xeon).", "LDA relaxation in VASP (19 atoms): 246 s on 16 vCPUs (Intel Xeon).", "LDA forces on displaced atoms in VASP, 2 runs (19 atoms): 114 to 1,060 s each on 16 vCPUs (AMD EPYC, Intel Xeon).", "LDA permittivity and Born charges by perturbation theory in VASP (19 atoms): 753 s on 16 vCPUs (AMD EPYC).", "LDA relaxation under constant forces in VASP (19 atoms): 485 s on 16 vCPUs (AMD EPYC).", "r²SCAN+rVV10 levels on a fine mesh in VASP (19 atoms): 329 s on 16 vCPUs (AMD EPYC).", "PBEsol levels on a fine mesh in VASP, 2 runs (19 atoms): 143 to 201 s each on 16 vCPUs (AMD EPYC, Intel Xeon).", "LDA levels on a fine mesh in VASP (19 atoms): 180 s on 16 vCPUs (AMD EPYC).", "HSE06 single point in VASP (19 atoms): 369 s on 32 vCPUs (AMD EPYC).", "dielectric-dependent hybrid single point in VASP (19 atoms): 357 s on 32 vCPUs (AMD EPYC)."]}